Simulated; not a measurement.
{"formula": "Sr5Ga6O14", "space_group": "P2_1/c", "property": "point defect", "of": {"defect": "Co on Ga's site", "site": ["Ga", "4e", 0.1043, 0.7287, 0.7394]}, "method": {"name": "r²SCAN supercell at one k-point, searched from several starting structures in PBEsol, relaxed in VASP, given its energies by single points in our DFT code, corrected for its size, and set against HSE06's band edges", "program": "VASP 6.6.1 for the supercells' structures, with our DFT code for their energies, our DFT code for the band edges and the permittivity, and pydefect 0.10.1 for the correction", "known_error": "Twenty-nine levels of Ti to Cu, nearly all in tetrahedral semiconductors, were 0.2 eV from measured ones on average, but both in gaps of over 3.5 eV were 0.8 too high; formation energies were 0.5 eV off for Schottky and Frenkel pairs, nearly all in halides, and a like calculation of neutral oxygen vacancies was 0.8 eV off. All those tests but the oxygen vacancies' had VASP's energies for the supercells, and not our DFT code's. The cells weren't relaxed again in our DFT code, which would usually change the energies only slightly. A capture's relaxation and emission peak are more sensitive to that."}, "notes": ["Where Co has a partly filled d or f shell, its levels are less sure, since r²SCAN misplaces such a shell.", "An electron that might trap itself beside it wasn't sought. Only the nearest neighbours are listed, so longer bonds may be left out. HSE06 often makes so wide a gap too narrow, by a few tenths of an eV or, in the widest, by over 2 eV, so levels may lie further from one edge or both than is given, and one just inside the true gap may be missed. The edges' error also passes into the formation energies of charged states, and of those with a shallow or localised carrier.", "The remaining notes are on the crystal's structure and ground state.", "The measured crystal that matches it was made under high pressure, and may be only metastable at normal pressure.", "The gap in r²SCAN is typically 20 to 30% too narrow, by our tests."], "structure": {"cell": {"a": 8.156, "b": 8.191, "c": 10.894, "beta": 92.33}, "sites": [["Sr", "2a", 0, 0, 0], ["Sr", "4e", 0.1593, 0.09, 0.469], ["Sr", "4e", 0.4083, 0.7477, 0.0026], ["Ga", "4e", 0.1043, 0.7287, 0.7394], ["Ga", "4e", 0.2688, 0.0862, 0.753], ["Ga", "4e", 0.3867, 0.0598, 0.2122], ["O", "4e", 0.1015, 0.1816, 0.8377], ["O", "4e", 0.1058, 0.7208, 0.9056], ["O", "4e", 0.1633, 0.5774, 0.1618], ["O", "4e", 0.228, 0.5819, 0.6515], ["O", "4e", 0.3369, 0.2381, 0.6387], ["O", "4e", 0.4133, 0.0586, 0.3771], ["O", "4e", 0.4243, 0.0104, 0.8654]], "relaxed_in": "r²SCAN", "starting_structure": "a measured one from the Crystallography Open Database"}, "values": {"host_band_gap_eV": 4.76, "stable_charges": [1, 0, -1], "transition_levels": [{"charges": "+1/0", "above_valence_band_eV": 1.73, "below_conduction_band_eV": 3.04}, {"charges": "0/-1", "above_valence_band_eV": 3.29, "below_conduction_band_eV": 1.47}], "formation_energy_with_fermi_level_at_valence_band_top_eV": {"+2": -1.09, "+1": -1.2, "0": 0.53, "-1": 3.82, "-2": 9.15}, "formation_energy_with_fermi_level_in_mid_gap_eV": 0.53, "growth_for_these_energies": {"favours_the_defect": "most", "chemical_potentials_from_elements_at_0_K_eV": {"Co": 0.0, "Ga": -2.06}, "in_equilibrium_with": ["solid Sr₃Ga₄O₉ from the Materials Project", "solid Sr₁₂Co₁₀O₂₇ from the Materials Project"]}, "unpaired_electrons": {"+1": 5, "0": 4, "-1": 3}, "capture_of_a_carrier": {"charge_before": 1, "captures": "electron", "zero_phonon_line_eV": 3.04, "relaxation_energy_eV": null, "mean_phonon_energy_meV": null, "huang_rhys_factor": null, "classical_barrier_to_nonradiative_capture_eV": null, "emission_peak_if_radiative_eV": null, "emission_width_at_300_K_eV": null}}, "ground_state": {"method": "r²SCAN", "program": "our DFT code", "energy_above_hull_meV_per_atom": 4, "magnetic_order": "none"}, "notes_on_the_results": {"notes": ["Charges from +2 to −2 were calculated, in a supercell of 100 atoms whose images lie 11.6 Å apart. There, at one mean-value k-point, away from Γ, VASP relaxed 27 defect structures with PBEsol, and then, with r²SCAN, the best at each charge that the defect held. A relaxation stops, often at its first step in the second functional, once it is predicted to gain under 4 meV more in the first or 8 meV in the second, and that gain is counted. One that runs out of steps may have up to 50 meV left. The size correction (after Kumagai and Oba) uses a static permittivity of 8.2 to 12.2 by axis. Of three sites it is on the one that is lowest at a charge of 0, by 0.02 and 0.07 eV in PBEsol. Its other charges were started only there, and on another site its levels may differ.", "Aligned by the mean electrostatic potential, HSE06's valence-band top lies 0.77 eV below r²SCAN's, and its conduction-band bottom 0.31 eV above r²SCAN's, whose gap is 3.68 eV with the supercell's settings. Unless it is said below, a deep level stays put while those edges move, so its depth changes by that edge's shift.", "The formation energies and levels are from single points in our DFT code with r²SCAN, at the same k-point, on the structures that VASP relaxed: the perfect cell's and the defect's at charges of +2, +1, 0, −1 and −2. The elements' energies are our DFT code's too, as the chemical potentials are. The structures, the spins, the orbitals that decide which states count and the relaxation that follows a capture are VASP's. So are r²SCAN's own gap and band edges above.", "At a charge of 0, with four unpaired electrons and 77% of the atoms' spin on one Co, it has 4 O at 1.78 to 1.94 Å, where Ga had 4 O at 1.81 to 1.89 Å. At a charge of −1, with three unpaired electrons and 90% of the atoms' spin on one Co, it has 4 O at 1.89 to 1.99 Å, where Ga had 4 O at 1.81 to 1.89 Å. At a charge of +1, with five unpaired electrons and 66% of the atoms' spin on one Co, it has 4 O at 1.74 to 1.83 Å, where Ga had 4 O at 1.81 to 1.89 Å.", "These energies put the crystal 4 meV per atom above its competing phases of other formulas, which is within the functional's error, so it is taken as level with them, which narrows the chemical potentials' range or fixes them.", "At a charge of +1 the defect can capture an electron from the conduction-band bottom, which frees 3.04 eV. The energy that the atoms then give to phonons is too sensitive to the small forces that were left on the initial structure, so it isn't given, and nor is what follows from it. Any error in HSE06's gap passes into these energies. Transitions within Co's own d or f shells weren't calculated.", "O₂ is taken as no richer than at 1000 K and 1 bar, and all else is at 0 K. With the Fermi level less than 1.20 eV above the valence-band top, or less than 0.94 eV below the conduction-band bottom, its energy is below zero, so it would form until it had pushed the Fermi level back."]}, "run_times": {"this_property": ["Our DFT code, r²SCAN single point (50 atoms, 18 k-points): 12 s on 16 vCPUs (AMD EPYC).", "Our DFT code, r²SCAN single point, 6 runs (100 atoms, 1 k-point): from 79 s to 4.5 min (spin-polarised, charged cell) on 4 vCPUs (Intel Xeon), summing to 18 min.", "Our DFT code, HSE06 single point with band energies (50 atoms, 8 k-points, bands at 1 k-point): 2.8 min on 32 vCPUs (AMD EPYC).", "Our DFT code, r²SCAN single point with band energies (50 atoms, 36 k-points, bands at 4 k-points): 19 s on 16 vCPUs (AMD EPYC).", "Our DFT code, r²SCAN DFPT Γ-point phonons, permittivity and Born charges with their ground state (50 atoms, 18 k-points, further k-points of its own for the field's response): 5.1 min on 16 vCPUs (AMD EPYC).", "pydefect, finite-size charge corrections, 29 runs: 2 to 3 s each on 4 vCPUs, summing to 73 s.", "Its runs, timed or not, include those on the perfect crystal, and any on an element, but not those behind its hull of competing phases."]}}